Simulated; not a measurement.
{"formula": "TlPdF4", "space_group": "C2/c", "property": "effective masses", "method": {"name": "r²SCAN without spin–orbit coupling or phonons, as the bare bands' conductivity masses, averaged over each edge's carriers at 300 K", "program": "The DFT code and BoltzTraP2 26.3.1", "known_error": "We have no test on magnets or on bands as narrow as its holes', whose masses depend strongly on the functional, and whose real carriers often hop as small polarons."}, "notes": ["A carrier's mass is the harmonic mean over directions.", "The distance to the next band is the least at one k-point, among the states within 0.1 eV of the edge.", "Spin–orbit coupling on its heavy atoms can change the masses markedly.", "The moments are held in their order, which a real crystal may have lost at 300 K. Another order, even of nearly the same energy, can halve or double a heavy mass.", "The remaining notes are on the crystal's structure and ground state.", "r²SCAN can choose the wrong magnetic order, or give one to a crystal that really has none."], "caution": "Some of these results are doubtful; see the notes after them.", "structure": {"cell": {"a": 13.335, "b": 5.362, "c": 5.584, "beta": 110.14}, "sites": [["Tl", "4e", 0, 0.2195, 0.25], ["Pd", "4c", 0.25, 0.25, 0], ["F", "8f", 0.106, 0.3728, 0.9292], ["F", "8f", 0.1993, 0.0734, 0.6655]], "relaxed_in": "r²SCAN", "starting_structure": "a calculated one from the Alexandria database"}, "values": {"electron_mass_mₑ": 2.5, "electron_masses_by_direction_mₑ": {"along b": 1.9, "at 3° from c": 1.9, "at 3° from the normal to the bc plane": 8.1}, "electron_density_of_states_mass_mₑ": 3.5, "effective_density_of_conduction_states_at_300_K_per_cm3": 1.6e+20, "distance_to_the_next_conduction_band_of_its_spin_eV": 0.0, "hole_mass_mₑ": 4.2, "hole_masses_by_direction_mₑ": {"at 16° from the normal to the ab plane": 2.8, "at 16° from a": 5.1, "along b": 6.3}, "hole_density_of_states_mass_mₑ": 5.1, "effective_density_of_valence_states_at_300_K_per_cm3": 2.9e+20, "distance_to_the_next_valence_band_of_its_spin_eV": 0.0}, "ground_state": {"method": "r²SCAN", "program": "dft", "energy_above_hull_meV_per_atom": 27, "magnetic_order": "antiferromagnetic"}, "notes_on_the_results": {"notes": ["The gap of these bands, 0.89 eV, is well under HSE06's, 1.86, so their edges may be other states than the real ones, or have other shapes.", "The magnetic cell is twice as large as the crystal's primitive cell. That folds the bands, so the next band can be the same one, brought from another wavevector.", "The remaining notes are on the crystal's structure and ground state.", "Without a U, the gap in r²SCAN of a compound with moments on an open d shell can be several times too narrow."]}, "run_times": {"this_property": ["r²SCAN single point with band energies, 6 runs (24 atoms, 120 k-points, spin-polarised): from 17 s (bands at 46 k-points) to 2.7 min (bands at 320 k-points) on 16 vCPUs, summing to 6.6 min.", "BoltzTraP2, band interpolation and Boltzmann transport (24 atoms, 12 bands, 582 irreducible k-points): 24 s on 4 vCPUs (Intel Xeon).", "Together these used 1.8 vCPU-hours."]}}